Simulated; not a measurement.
{"formula": "BaBr2·2H2O", "space_group": "C2/c", "property": "orbital make-up of the electronic states", "method": {"name": "r²SCAN, with Löwdin's projections of the states", "program": "our DFT code", "known_error": "In our tests on 61 crystals, our DFT code and VASP agreed within 0.05 eV on a centre and 1 point on a share nine times in ten, but another choice of orbitals often changes a share by 10 to 60% of itself, and typically moves a centre by 0.1 eV, or by 0.3 for an early metal's d and 0.7 for a metal's p."}, "notes": ["Our DFT code projects the states on free atoms' orbitals, made orthogonal by Löwdin's method, and our own script averages over energy, so counts and shares are approximate.", "A shell's centre is the mean energy of the middle 80% of its filled states, over all its element's atoms, and its marks are the means around their 10% and 90% points. Its count includes its share of the bonds, so a formally empty shell has one too.", "What a shell has below the lowest energy that is counted, as in the 2s bands of N, O and F, is left out, so its count can be short.", "Energies are from the valence-band top, and states are counted down to −12 eV, or −17 for Ba 5p. A shell may have gaps between its marks, so its centre is a mean and needn't be a level. Weight in a distant band can pull a mark far out, and the centre too.", "The shares of the highest filled and the lowest empty state are means over any states that are degenerate with them. Those within 0.3 eV can differ, since a flatter band nearby can outweigh that state.", "The empty d shell of Ba is projected on for the shares, and not for the counts.", "The d shell of Ba is wide enough to take in part of the neighbours' states, so its weight in the filled states can be too high.", "These states are calculated without spin–orbit coupling, which would split Ba 5p and Br 4p.", "The remaining notes are on the crystal's structure and ground state.", "The gap in r²SCAN is typically 20 to 30% too narrow, by our tests."], "caution": "Some of these results are doubtful; see the notes after them.", "structure": {"cell": {"a": 10.496, "b": 7.165, "c": 8.381, "beta": 113.53}, "sites": [["Ba", "4e", 0, 0.1023, 0.25], ["O", "8f", 0.0073, 0.2387, 0.9408], ["H", "8f", 0.073, 0.3136, 0.6306], ["H", "8f", 0.0869, 0.3154, 0.95], ["Br", "8f", 0.2172, 0.4758, 0.3519]], "relaxed_in": "r²SCAN", "starting_structure": "a calculated one from the Materials Project"}, "values": {"filled_shells": {"Ba 5p": {"electrons_per_atom": 6.0, "centre_eV": -10.94, "lower_mark_eV": -11.1, "upper_mark_eV": -10.7}, "O 2p": {"electrons_per_atom": 5.1, "centre_eV": -4.5, "lower_mark_eV": -7.7, "upper_mark_eV": -1.9}, "H 1s": {"electrons_per_atom": 0.4, "centre_eV": -7.12, "lower_mark_eV": -7.8, "upper_mark_eV": -3.4}, "Br 4p": {"electrons_per_atom": 5.7, "centre_eV": -0.76, "lower_mark_eV": -1.4, "upper_mark_eV": -0.2}}, "shares_within_0.3_eV_of_the_valence_band_top_percent": {"Br 4p": 95, "O 2p": 3, "Ba 5d": 1, "H 1s": 1, "the rest": 1}, "shares_within_0.3_eV_of_the_conduction_band_bottom_percent": {"H 1s": 16, "Ba 5d": 7, "O 2p": 3, "Br 4p": 2, "the rest": 72}, "shares_of_the_highest_filled_state_percent": {"Br 4p": 94, "O 2p": 4, "H 1s": 1, "the rest": 1}, "shares_of_the_lowest_empty_state_percent": {"H 1s": 16, "Ba 5d": 6, "O 2p": 2, "the rest": 76}}, "ground_state": {"method": "r²SCAN", "program": "our DFT code", "energy_above_hull_meV_per_atom": 0, "magnetic_order": "none"}, "notes_on_the_results": {"notes": ["The highest energy at which Ba 5p holds most of the states is −10.75 eV, and the next band begins 2.90 eV above that.", "The rest of the states lies in shells that aren't named, such as most elements' outer s, or in no orbital, as between the atoms. At the conduction-band bottom it is so large that the named shells are a poor description. Most metals' empty p shells aren't projected on, so their neighbours' counts and shares take in part of that weight."]}, "run_times": {"this_property": ["Our DFT code, r²SCAN single point with density of states, 2 runs (18 atoms, 100 k-points, 800-point k-mesh for the density of states): 23 to 25 s each on 16 vCPUs (AMD EPYC).", "Of these, the runs added for the analysis of the shells (methods run: r²SCAN) used 6.7 vCPU-minutes.", "Of these, the runs added for the analysis of the band edges (methods run: r²SCAN) used 6.1 vCPU-minutes.", "A calculation may also rest on runs that weren't added for it."]}}